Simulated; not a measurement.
{"material": "P6₃/mmc C(0001) on P-62m Pd₂Si(0001)", "family": "joints between two conductors", "design": {"substrate": "Pd2Si", "film": "C P6_3/mmc", "fit": 1}, "method": "One abrupt interface between two stoichiometric slabs in vacuum, at 0 K, with the film strained to the substrate. Indices are on the axes of each space group's standard setting. Each crystal was relaxed beforehand in r²SCAN+rVV10 in VASP. The learned potential PET-MAD ranked its faces and endings, and with D3 chose the arrangement, and but for magnetic metals and some other magnets set the film's thinning and inner displacements and each slab's far face, which DFT holds as they are. r²SCAN+rVV10 in our DFT code (PAW, 480 eV, dipole correction) relaxed up to 6 Å on each side of the interface, and the same atoms of each slab alone, for up to three pairs of endings. The values are those of the pair with the highest work of separation less the cost of its two cuts, which is the potential's less what the bare slabs gain in DFT.", "check_against_measurements": {"summary": "The works were compared with published values for 30 pairs. The 6 pairs of solid elements, whose values rest on estimated surface energies, were 0.27 J/m² off (root mean square), but the 24 of a metal on a carbide, nitride or boride, mostly measured as liquid drops and then raised by 28% (the median by which the solid metals' calculated surface energies exceed their liquids' measured surface tensions), were 1.3 J/m² too high on average, and their differences hardly beat predicting none (1.15 against 1.26 J/m²). The work functions of 41 faces, nearly all of elements, were 0.31 eV off, and 0.11 eV too low on average. Works between other compounds, and the distance, are unchecked. About a fifth of the library was added after this comparison: most of its magnets, ordered alloys and semimetals, every crystal of over 24 atoms, and those with Pr, Nd or a noble gas.", "properties": {"work of separation": {"bar": "missed, with an error in a change of 1.18 J/m², against a bar of 0.45 and 1.44 for predicting no change", "least_change_taken_as_resolved": "1.45 J/m²"}, "contact potential": {"bar": "missed, with an error in a change of 0.41 eV, against a bar of 0.30 and 0.82 for predicting no change", "least_change_taken_as_resolved": "0.45 eV"}}}, "warnings": ["Nothing tests whether the two crystals would react, or whether this interface could be grown. Other faces, endings or oxygen contents can give very different values."], "caution": "Some of these results are doubtful; see the notes after them.", "substrate": {"formula": "Pd2Si", "space_group": "P-62m", "lattice_lengths_A": [6.466, 6.466, 3.492], "face": "(0001)", "cells_in_the_ending": 1, "outer_planes_before_relaxing": "Pd₃Si₂, Pd₃Si at 1.7 Å", "bare_work_function_eV": 4.55}, "film": {"formula": "C", "space_group": "P6_3/mmc", "lattice_lengths_A": [2.456, 2.456, 6.64], "face": "(0001)", "cells_in_the_ending": 1, "outer_planes_before_relaxing": "C₂, C₂ at 3.3 Å", "note": "The lattice lengths are the unstrained crystal's, and the bare levels the strained film's.", "bare_work_function_eV": 4.26}, "fit": "7 cells of C(0001) on 1 of Pd₂Si(0001), with [1-540] along [11-20], in 36.2 Å² and 92 atoms; the film is strained by −0.5% and −0.5% in the plane and +0.2% along its normal", "values": {"work_of_separation_J_per_m2": 0.53, "shortest_distance_across_A": 2.97, "contact_potential_eV": -0.28}, "standard_errors": {"contact_potential_eV": 0.1}, "definitions": {"work_of_separation_J_per_m2": "The energy to part the interface into two relaxed slabs, with the film still strained.", "shortest_distance_across_A": "The shortest distance between an atom of the substrate and one of the film.", "contact_potential_eV": "The film's work function less the substrate's, on the bare faces that join.", "standard_errors": "Rough allowances for tied endings, a field in a slab, charge in r²SCAN's bands or a semimetal's gap on the k-mesh. They aren't statistical, and leave out the method's own error."}, "search": ["the learned potential PET-MAD, with D3's dispersion, relaxed 32 placings of 2 pairs of endings, and has a work of separation of 0.55 J/m² for this one", "Pd₂Si ends, before relaxing and in one cell of its face, in Pd₃Si₂, Pd₃Si at 1.7 Å", "C ends, before relaxing and in one cell of its face, in C₂, C₂ at 3.3 Å"], "other_endings": ["in the same DFT with Pd₂Si ending in Pd₃Si, Pd₃Si₂ at 1.7 Å, which ranks 0.04 J/m² behind: contact potential −0.43 eV and work of separation 0.49 J/m² (its joined cell's furthest atom, of C, moved 0.18 Å)"], "bonding": "shortest distance across 2.97 Å (C–Pd, the film's atom first); contacts within 1.17 times their covalent radii and 0.7 Å of both atoms' shortest: none", "structure": {"cell_A": [[6.466, 0.0, 0.0], [-3.233, 5.599, 0.0], [0.0, 0.0, 40.32]], "symbols": "Pd Pd Pd Si Pd Pd Pd Si Si Pd Pd Pd Si Pd Pd Pd Si Si Pd Pd Pd Si Pd Pd Pd Si Si Pd Pd Pd Si Pd Pd Pd Si Si C C C C C C C C C C C C C C C C C C C C C C C C C C C C C C C C C C C C C C C C C C C C C C C C C C C C C C C C", "substrate_atoms": 36, "positions_from_the_learned_potential_A": [[5.23, 2.13, 7.53], [2.46, 0.0, 7.53], [2.0, 3.47, 7.53], [-0.0, 0.0, 7.4], [-2.37, 4.1, 9.18], [4.74, 0.0, 9.18], [0.86, 1.5, 9.18], [0.0, 3.73, 8.99], [3.23, 1.87, 8.99], [5.19, 2.21, 10.91], [2.55, 0.0, 10.91], [1.95, 3.39, 10.91], [-3.23, 5.6, 10.89], [4.09, 4.12, 12.62], [4.75, 0.0, 12.62], [0.86, 1.48, 12.62], [-0.0, 3.73, 12.62], [3.23, 1.87, 12.62], [-1.27, 2.2, 14.36], [2.54, 0.0, 14.36], [1.96, 3.4, 14.36], [0.0, 0.0, 14.36], [4.07, 4.11, 16.11], [4.76, 0.01, 16.11], [0.86, 1.47, 16.11], [0.0, 3.73, 16.0], [3.23, 1.87, 16.04], [-1.22, 2.21, 17.83], [-0.71, 5.55, 17.83], [1.93, 3.44, 17.83], [3.23, 5.6, 17.92], [4.08, 4.07, 19.59], [4.72, 0.02, 19.58], [0.9, 1.5, 19.58], [-0.0, 3.73, 19.31], [3.23, 1.86, 19.16], [-0.42, 5.01, 32.92], [-1.35, 3.95, 32.92], [-0.4, 5.02, 29.41], [-1.78, 5.28, 29.41], [-0.43, 5.04, 25.94], [-1.35, 3.97, 25.94], [-0.45, 5.04, 22.49], [-1.83, 5.31, 22.47], [0.96, 1.02, 32.92], [-3.19, 5.55, 32.92], [0.99, 1.02, 29.41], [-0.4, 1.28, 29.41], [0.96, 1.04, 25.94], [-3.2, 5.57, 25.94], [0.94, 1.05, 22.46], [-0.45, 1.31, 22.47], [3.73, 4.21, 32.92], [2.81, 3.15, 32.92], [3.76, 4.22, 29.41], [2.38, 4.48, 29.41], [3.73, 4.24, 25.94], [2.8, 3.17, 25.94], [3.71, 4.24, 22.46], [2.32, 4.51, 22.47], [-0.88, 2.61, 32.92], [4.66, 1.55, 32.92], [-0.86, 2.62, 29.41], [4.22, 2.88, 29.41], [-0.89, 2.64, 25.94], [4.65, 1.57, 25.94], [-0.91, 2.64, 22.49], [4.17, 2.91, 22.48], [5.12, 0.22, 32.92], [0.96, 4.75, 32.92], [5.15, 0.22, 29.41], [3.76, 0.48, 29.41], [5.11, 0.24, 25.94], [0.96, 4.77, 25.94], [5.09, 0.24, 22.46], [3.71, 0.51, 22.48], [1.43, 3.41, 32.92], [0.5, 2.35, 32.92], [1.45, 3.42, 29.41], [0.07, 3.68, 29.41], [1.42, 3.44, 25.94], [0.49, 2.37, 25.94], [1.4, 3.45, 22.49], [0.01, 3.71, 22.5], [3.27, 1.82, 32.92], [2.35, 0.75, 32.92], [3.3, 1.82, 29.41], [1.91, 2.08, 29.41], [3.27, 1.84, 25.94], [2.34, 0.77, 25.94], [3.25, 1.84, 22.49], [1.86, 2.11, 22.48]], "relaxed_positions_A": [[5.23, 2.13, 7.53], [2.46, 0.0, 7.53], [2.0, 3.47, 7.53], [-0.0, 0.0, 7.4], [-2.37, 4.1, 9.18], [4.74, 0.0, 9.18], [0.86, 1.5, 9.18], [0.0, 3.73, 8.99], [3.23, 1.87, 8.99], [5.19, 2.21, 10.91], [2.55, 0.0, 10.91], [1.95, 3.39, 10.91], [-3.23, 5.6, 10.89], [4.09, 4.12, 12.62], [4.75, 0.0, 12.62], [0.86, 1.48, 12.62], [0.0, 3.73, 12.62], [3.23, 1.87, 12.62], [-1.27, 2.2, 14.36], [2.54, 0.0, 14.36], [1.96, 3.4, 14.36], [0.0, 0.0, 14.36], [4.07, 4.12, 16.12], [4.76, 0.01, 16.12], [0.86, 1.47, 16.12], [0.0, 3.73, 16.0], [3.23, 1.87, 16.01], [-1.22, 2.2, 17.85], [-0.72, 5.56, 17.85], [1.94, 3.44, 17.85], [3.23, 5.6, 17.94], [4.1, 4.05, 19.58], [4.69, 0.02, 19.58], [0.91, 1.53, 19.58], [-0.0, 3.73, 19.26], [3.23, 1.86, 19.15], [-0.41, 5.06, 32.76], [-1.34, 3.99, 32.76], [-0.39, 5.06, 29.25], [-1.77, 5.32, 29.25], [-0.44, 5.04, 25.91], [-1.36, 3.97, 25.91], [-0.44, 5.03, 22.58], [-1.82, 5.3, 22.54], [0.97, 1.06, 32.76], [-3.18, 5.59, 32.76], [1.0, 1.06, 29.25], [-0.39, 1.32, 29.25], [0.94, 1.04, 25.91], [-3.21, 5.57, 25.91], [0.95, 1.03, 22.53], [-0.43, 1.3, 22.54], [3.74, 4.26, 32.76], [2.82, 3.19, 32.76], [3.77, 4.26, 29.25], [2.39, 4.52, 29.25], [3.72, 4.24, 25.91], [2.79, 3.17, 25.91], [3.72, 4.23, 22.53], [2.33, 4.5, 22.54], [-0.87, 2.66, 32.76], [4.67, 1.59, 32.76], [-0.85, 2.66, 29.25], [4.23, 2.92, 29.25], [-0.9, 2.64, 25.91], [4.64, 1.57, 25.91], [-0.9, 2.63, 22.58], [4.19, 2.89, 22.56], [5.13, 0.26, 32.76], [0.97, 4.79, 32.76], [5.16, 0.26, 29.25], [3.77, 0.52, 29.25], [5.1, 0.24, 25.91], [0.95, 4.77, 25.91], [5.11, 0.23, 22.53], [3.72, 0.5, 22.56], [1.44, 3.46, 32.76], [0.51, 2.39, 32.76], [1.46, 3.46, 29.25], [0.08, 3.72, 29.25], [1.41, 3.44, 25.91], [0.48, 2.37, 25.91], [1.41, 3.43, 22.58], [0.03, 3.7, 22.6], [3.28, 1.86, 32.76], [2.36, 0.79, 32.76], [3.31, 1.86, 29.25], [1.92, 2.12, 29.25], [3.25, 1.84, 25.91], [2.33, 0.77, 25.91], [3.26, 1.83, 22.57], [1.88, 2.1, 22.56]], "largest_force_eV_per_A": 0.063}, "notes_on_the_results": {"warnings": ["C has few states at its Fermi level, which its faces, strain or doping can therefore move, and it's calculated without spin–orbit coupling. On this k-mesh its slab shows a gap of 0.19 eV, within which that level is unsure, and the standard errors allow half of it."]}, "run_times": ["structure search with the learned potential PET-MAD and D3 (92 atoms): 353 s on 16 vCPUs (AMD EPYC).", "r²SCAN+rVV10 relaxation of a slab in our DFT code, 5 runs (36 to 92 atoms): 43 to 326 s each on 16 vCPUs (AMD EPYC, Intel Xeon).", "r²SCAN+rVV10 single point of a slab in our DFT code, 5 runs (36 to 92 atoms): 103 to 350 s each on 16 vCPUs (AMD EPYC, Intel Xeon)."]}